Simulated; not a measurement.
{"formula": "PbZr2O2", "space_group": "I4/mmm", "property": "electric field gradients and quadrupole couplings", "method": {"name": "r²SCAN", "program": "dft", "known_error": "In our tests on 74 crystals, 83 quadrupole couplings of various elements lay typically 10% from the measured ones, and within 25% four times in five, though small ones can be far off."}, "notes": ["The gradients are for atoms at rest. Vzz is the tensor's principal value of largest size. A coupling is the size of eQVzz/h, for the isotope's tabulated quadrupole moment Q (Stone, IAEA, INDC(NDS)-0833, 2021).", "Spin–orbit coupling is left out, which can move the gradients at and beside Pb. In our tests it moved some heavy elements' by next to nothing, and Bi's in Bi₂Se₃ by over half.", "We haven't compared a gradient at Pb with measurement, so the known error doesn't cover it."], "caution": "Some of these results are doubtful; see the notes after them.", "structure": {"cell": {"a": 3.691, "c": 11.971}, "sites": [["Pb", "2a", 0, 0, 0], ["Zr", "4e", 0, 0, 0.3458], ["O", "4d", 0, 0.5, 0.25]], "relaxed_in": "r²SCAN", "starting_structure": "a calculated one from the Alexandria database"}, "values": {"sites": {"Pb": {"Vzz_1e21_V_per_m2": -42.7, "asymmetry": 0.0}, "Zr": {"Vzz_1e21_V_per_m2": -1.6, "asymmetry": 0.0, "isotope": "91Zr", "quadrupole_coupling_size_MHz": 6.79, "highest_NQR_line_MHz": 2.04}, "O": {"Vzz_1e21_V_per_m2": 1.73, "asymmetry": 0.0, "Vzz_axis": "along c", "isotope": "17O", "quadrupole_coupling_size_MHz": 1.07, "highest_NQR_line_MHz": 0.322}}}, "ground_state": {"method": "r²SCAN", "program": "dft", "energy_above_hull_meV_per_atom": 106, "magnetic_order": "none"}, "notes_on_the_results": {"notes": ["By Löwdin's projections, O's p orbital along the axis of Vzz holds 1.64 electrons, and the two across it 1.66 each on average. These counts move charge from anions to cations, so they compare only between sites with like neighbours, and to about 0.03 electron. In our tests an imbalance of under 0.2 electron followed the gradient poorly.", "At Pb and Zr, a coarser mesh of k-points may change the gradient by up to a quarter, or by 0.04 × 10²¹ V/m² where it is small."]}, "run_times": {"this_property": ["r²SCAN single point with electric field gradients (5 atoms, 6,561 k-points): 6 s on 16 vCPUs (AMD EPYC).", "r²SCAN single point with electric field gradients (5 atoms, 2,304 k-points): 10 s on 4 vCPUs (AMD EPYC).", "r²SCAN single point (5 atoms, 1,125 k-points): 10 s on 4 vCPUs (AMD EPYC).", "Together these used 2.9 vCPU-minutes."]}}